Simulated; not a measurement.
{"formula": "SrCoSi2", "space_group": "R-3m", "property": "magnetic ordering temperature, exchange couplings and magnons", "method": {"name": "r²SCAN linear response, with a classical Monte Carlo", "program": "The DFT code and UppASD 6.0.2"}, "notes": ["The spins are turned slightly, with all the electrons free to relax, and the energy is mapped on E = −Σ J e·e over pairs of unit vectors, so a positive J favours parallel spins.", "The model leaves out anisotropy, which can hold a collinear order against a small gain.", "The Curie–Weiss temperature is much rougher than an ordering temperature, and can have the wrong sign where couplings compete.", "A coupling's neighbours are the number of such pairs that an atom of its first site has, on average.", "The remaining notes are on the crystal's structure and ground state.", "r²SCAN puts the magnetic metals Cr, Fe and Co too low in energy beside many of their compounds, so one that has been made can seem unstable, most of all where that element is among its competing phases.", "r²SCAN can give a metal moments that are too large, or that the real one lacks, and can choose the wrong order."], "caution": "Some of these results are doubtful; see the notes after them.", "values": {"curie_temperature_K": null, "mean_field_temperature_K": 450, "curie_weiss_temperature_K": 449, "model_keeps_the_order": false, "magnon_bandwidth_meV": null, "mean_spins_with_what_they_induce_μB": {"Co": 0.88}, "chief_couplings": [{"pair": "Co–Co", "distance_Å": 3.91, "neighbours": 6, "J_meV": 14.7}, {"pair": "Co–Co", "distance_Å": 6.07, "neighbours": 6, "J_meV": 1.3}, {"pair": "Co–Co", "distance_Å": 6.78, "neighbours": 6, "J_meV": 4.5}, {"pair": "Co–Co", "distance_Å": 7.22, "neighbours": 6, "J_meV": 0.6}, {"pair": "Co–Co", "distance_Å": 7.83, "neighbours": 6, "J_meV": -1.1}, {"pair": "Co–Co", "distance_Å": 8.22, "neighbours": 12, "J_meV": -0.8}]}, "structure": {"cell": {"a": 3.914, "c": 16.909}, "sites": [["Sr", "3a", 0, 0, 0], ["Co", "3b", 0, 0, 0.5], ["Si", "6c", 0, 0, 0.2005]], "relaxed_in": "r²SCAN", "starting_structure": "a calculated one from the Alexandria database"}, "ground_state": {"method": "r²SCAN", "program": "dft", "energy_above_hull_meV_per_atom": 58, "magnetic_order": "ferromagnetic", "kind_of_order_is_decided_in_this_method": false}, "notes_on_the_results": {"notes": ["In this calculation it is a metal.", "All of one atom's couplings add up to: Co +116 meV. The model fades them out between 12 and 24 Å, and each sum is of the faded ones, though the chief couplings are given whole.", "Cooled in UppASD, the model ends in a spiral with a period of about 51 Å, 0.12 meV per spin below this order. That gain is 0.2% of the cooled state's energy. In that state the Co–Co pairs at 6.07 Å that are parallel in this order have a mean cosine of +0.77, and the Co–Co pairs at 8.22 Å that are parallel in this order have a mean cosine of +0.77.", "In a classical Monte Carlo (UppASD) the cooled state orders at 313 K, against 450 K in mean field. Since that state isn't the collinear order that was calculated, only the mean-field figure, which is nearly the same for both, is given as a value. Moments this small change their size as they turn, which the model leaves out, so the temperatures may be wrong by a factor of two or more.", "The response is on a k-mesh of 1,323 points, with a smearing of 0.1 eV.", "A metal's distant couplings converge slowly. In our test on 142 metals of up to 16 atoms, by the force theorem, a k-mesh 1.5 times as fine, with the couplings faded out by 36 Å, changed the mean-field temperature by a median 1%. It changed those stiffnesses and magnon speeds that we would give as values by a median 3%, and one in ten by over 14%, and it reversed the order's stability against small turns in 9 of the metals.", "The remaining notes are on the crystal's structure and ground state.", "The magnetic order is undecided, since the lowest states are too close to rank with confidence."]}, "run_times": {"this_property": ["r²SCAN single point (4 atoms, 196 k-points, spin-polarised, light settings): 7 s on 4 vCPUs (Intel Xeon).", "r²SCAN single point with exchange couplings (4 atoms, 1,323 k-points, spin-polarised): 4.5 min on 4 vCPUs (Intel Xeon).", "UppASD, classical Heisenberg Monte Carlo temperature scan with the model's ground state (1 spin and 379 couplings per cell, supercells of some thousands of spins): 16 min on 2 vCPUs (AMD EPYC).", "Together these used 50 vCPU-minutes."]}}